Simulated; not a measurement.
{"formula": "Cs2PtBr3Cl", "space_group": "Amm2", "property": "Bader charges", "method": {"name": "r²SCAN+rVV10, with Bader's analysis of the density", "program": "our DFT code", "known_error": "In our tests on over 100 crystals, our DFT code's and VASP's mean charges of an element differed by 0.01 e in the median, and by about 0.3 e at most, in perchlorates, where our DFT code's match a calculation with all the electrons."}, "notes": ["A Bader charge is not an oxidation state: in a salt it's usually smaller, and in an alloy it also counts how the atoms share the space.", "Our own script averages the atoms' charges, and gives any maximum of the density on a bond between two like atoms of a non-metal or metalloid to those atoms.", "The values leave out spin–orbit coupling.", "The remaining notes are on the crystal's structure and ground state.", "In our tests on compounds of Rh, Ir, Pd, Pt or Au with oxygen or a halogen, the gap in r²SCAN+rVV10 was typically 30 to 50% narrower than HSE06's, which may itself be too wide.", "With spin–orbit coupling a gap in r²SCAN+rVV10 is usually too narrow, so it needn't be nearer the real one than the gap without."], "structure": {"cell": {"a": 4.845, "b": 10.351, "c": 10.877}, "sites": [["Cs", "4d", 0, 0.2398, 0], ["Pt", "2b", 0.5, 0, 0.2504], ["Br", "2b", 0.5, 0, 0.4749], ["Br", "4e", 0.5, 0.2371, 0.2498], ["Cl", "2b", 0.5, 0, 0.0365]], "relaxed_in": "r²SCAN+rVV10", "starting_structure": "a calculated one from the Open Quantum Materials Database"}, "values": {"mean_charges_e": {"Cs": 0.85, "Pt": 0.37, "Br": -0.49, "Cl": -0.59}, "mean_basin_volumes_Å3": {"Cs": 37.9, "Pt": 28.6, "Br": 37.7, "Cl": 31.2}}, "ground_state": {"method": "r²SCAN+rVV10", "program": "our DFT code", "energy_above_hull_meV_per_atom": 66, "magnetic_order": "none"}, "notes_on_the_results": {"notes": ["The basins leave out 9% of the cell, where the density is under 0.001 electrons per bohr³."]}, "run_times": {"this_property": ["Our DFT code, r²SCAN+rVV10 single point with Bader charges (7 atoms, 144 k-points): 47 s on 4 vCPUs (Intel Xeon)."]}}